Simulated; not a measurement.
{"formula": "C14H18F2N6O6", "space_group": "P-1", "property": "electric field gradients and quadrupole couplings", "method": {"name": "r²SCAN+rVV10", "program": "dft", "known_error": "In our tests on 74 crystals, 83 quadrupole couplings of various elements lay typically 10% from the measured ones, and within 25% four times in five, though small ones can be far off."}, "notes": ["The gradients are for atoms at rest. Vzz is the tensor's principal value of largest size. A coupling is the size of eQVzz/h, for the isotope's tabulated quadrupole moment Q (Stone, IAEA, INDC(NDS)-0833, 2021). A site's number counts its element's sites in the structure's order.", "Our tests had no ²H, and no ¹⁴N in a molecule. Where water or a CH₃, NH₃ or NH₄ group turns, a measured coupling is an average, and can be far smaller.", "The remaining notes are on the crystal's structure and ground state.", "In a crystal of molecules, the gap in r²SCAN+rVV10 was typically 35 to 45% narrower than by G₀W₀ in our tests."], "caution": "Some of these results are doubtful; see the notes after them.", "structure": {"cell": {"a": 5.125, "b": 6.499, "c": 12.672, "alpha": 86.97, "beta": 81.31, "gamma": 74.12}, "sites": [["C", "2i", -0.0028, 0.2786, 0.2797], ["C", "2i", 0.0099, 0.7837, 0.1595], ["C", "2i", 0.1131, 0.1933, 0.4823], ["C", "2i", 0.1951, 0.6302, 0.6311], ["C", "2i", 0.2176, 0.7471, 0.0604], ["C", "2i", 0.2418, 0.1457, 0.2944], ["C", "2i", 0.3781, 0.5119, 0.0439], ["H", "2i", -0.0083, 0.7682, 0.3152], ["H", "2i", 0.1138, 0.8098, -0.0081], ["H", "2i", 0.3631, 0.8397, 0.0683], ["H", "2i", 0.2433, 0.4201, 0.0233], ["H", "2i", 0.3994, 0.0684, 0.231], ["H", "2i", 0.4202, 0.5663, 0.4177], ["H", "2i", 0.4858, 0.0052, 0.4089], ["H", "2i", 0.48, 0.453, 0.7195], ["H", "2i", 0.5497, 0.5573, 0.8818], ["O", "2i", 0.1253, 0.7253, 0.2475], ["O", "2i", 0.1848, 0.149, 0.5737], ["O", "2i", 0.236, 0.1395, 0.8389], ["N", "2i", 0.1332, 0.6775, 0.532], ["N", "2i", 0.2967, 0.1029, 0.3958], ["N", "2i", 0.4357, 0.4996, 0.6456], ["F", "2i", 0.0726, 0.6715, 0.8188]], "relaxed_in": "r²SCAN+rVV10", "starting_structure": "a measured one from the Crystallography Open Database"}, "values": {"sites": {"C1": {"Vzz_1e21_V_per_m2": 4.81, "asymmetry": 0.26}, "C2": {"Vzz_1e21_V_per_m2": 3.96, "asymmetry": 0.92}, "C3": {"Vzz_1e21_V_per_m2": 2.18, "asymmetry": 0.69}, "C4": {"Vzz_1e21_V_per_m2": 2.89, "asymmetry": 0.33}, "C5": {"Vzz_1e21_V_per_m2": -0.98, "asymmetry": 0.76}, "C6": {"Vzz_1e21_V_per_m2": -3.13, "asymmetry": 0.67}, "C7": {"Vzz_1e21_V_per_m2": 0.86, "asymmetry": 0.78}, "H1": {"Vzz_1e21_V_per_m2": 2.32, "asymmetry": 0.14, "isotope": "2H", "quadrupole_coupling_size_MHz": 0.16, "highest_NQR_line_MHz": 0.125}, "H2": {"Vzz_1e21_V_per_m2": 2.78, "asymmetry": 0.03, "isotope": "2H", "quadrupole_coupling_size_MHz": 0.192, "highest_NQR_line_MHz": 0.146}, "H3": {"Vzz_1e21_V_per_m2": 2.64, "asymmetry": 0.04, "isotope": "2H", "quadrupole_coupling_size_MHz": 0.183, "highest_NQR_line_MHz": 0.139}, "H4": {"Vzz_1e21_V_per_m2": 2.72, "asymmetry": 0.03, "isotope": "2H", "quadrupole_coupling_size_MHz": 0.188, "highest_NQR_line_MHz": 0.143}, "H5": {"Vzz_1e21_V_per_m2": 2.63, "asymmetry": 0.07, "isotope": "2H", "quadrupole_coupling_size_MHz": 0.182, "highest_NQR_line_MHz": 0.139}, "H6": {"Vzz_1e21_V_per_m2": 2.79, "asymmetry": 0.21, "isotope": "2H", "quadrupole_coupling_size_MHz": 0.193, "highest_NQR_line_MHz": 0.155}, "H7": {"Vzz_1e21_V_per_m2": 2.52, "asymmetry": 0.23, "isotope": "2H", "quadrupole_coupling_size_MHz": 0.174, "highest_NQR_line_MHz": 0.14}, "H8": {"Vzz_1e21_V_per_m2": 3.64, "asymmetry": 0.15, "isotope": "2H", "quadrupole_coupling_size_MHz": 0.252, "highest_NQR_line_MHz": 0.198}, "H9": {"Vzz_1e21_V_per_m2": 2.76, "asymmetry": 0.03, "isotope": "2H", "quadrupole_coupling_size_MHz": 0.191, "highest_NQR_line_MHz": 0.144}, "O1": {"Vzz_1e21_V_per_m2": 12.7, "asymmetry": 0.25, "isotope": "17O", "quadrupole_coupling_size_MHz": 7.84, "highest_NQR_line_MHz": 2.32}, "O2": {"Vzz_1e21_V_per_m2": 12.2, "asymmetry": 0.76, "isotope": "17O", "quadrupole_coupling_size_MHz": 7.56, "highest_NQR_line_MHz": 2.08}, "O3": {"Vzz_1e21_V_per_m2": -15.1, "asymmetry": 0.05, "isotope": "17O", "quadrupole_coupling_size_MHz": 9.37, "highest_NQR_line_MHz": 2.81}, "N1": {"Vzz_1e21_V_per_m2": -6.26, "asymmetry": 0.88, "Vzz_axis": "at 60° to its shortest bond (to C)", "isotope": "14N", "quadrupole_coupling_size_MHz": 3.09, "highest_NQR_line_MHz": 3.0}, "N2": {"Vzz_1e21_V_per_m2": -5.5, "asymmetry": 0.59, "Vzz_axis": "at 89° to the line to its nearest atom, an H", "isotope": "14N", "quadrupole_coupling_size_MHz": 2.72, "highest_NQR_line_MHz": 2.44}, "N3": {"Vzz_1e21_V_per_m2": -6.53, "asymmetry": 0.38, "Vzz_axis": "at 90° to the line to its nearest atom, an H", "isotope": "14N", "quadrupole_coupling_size_MHz": 3.23, "highest_NQR_line_MHz": 2.72}, "F": {"Vzz_1e21_V_per_m2": 28.3, "asymmetry": 0.07}}}, "ground_state": {"method": "r²SCAN+rVV10", "program": "dft", "energy_above_hull_meV_per_atom": 184, "magnetic_order": "none"}, "notes_on_the_results": {"notes": ["By Löwdin's projections, N1's p orbital along the axis of Vzz holds 1.56 electrons, and the two across it 1.23 each on average; N2's p orbital along the axis of Vzz holds 1.52 electrons, and the two across it 1.25 each on average; N3's p orbital along the axis of Vzz holds 1.62 electrons, and the two across it 1.29 each on average. These counts move charge from anions to cations, so they compare only between sites with like neighbours, and to about 0.03 electron. In our tests such counts followed large changes of a gradient, but not always those of about 10%.", "Where the asymmetry is near 1, Vzz's sign and axis say little.", "The remaining notes are on the crystal's structure and ground state.", "Its volume ends 5% smaller than in the measured structure from which it began. The calculation leaves out thermal and zero-point expansion."]}, "run_times": {"this_property": ["r²SCAN+rVV10 single point with electric field gradients (46 atoms, 120 k-points): 10 s on 16 vCPUs (AMD EPYC).", "r²SCAN+rVV10 single point (46 atoms, 120 k-points): 40 s on 16 vCPUs (Intel Xeon).", "Together these used 13 vCPU-minutes."]}}